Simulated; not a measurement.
{"formula": "AgBiS2", "space_group": "R-3m", "property": "point defect", "of": {"defect": "Bi on Ag's site"}, "method": {"name": "r²SCAN supercell at one k-point, searched from several starting structures in PBEsol, corrected for its size, and set against HSE06's band edges", "program": "VASP 6.6.1, with our DFT code for the band edges and the permittivity, and pydefect 0.10.1 for the correction"}, "notes": ["Charges from +4 to +2 were calculated, in a supercell of 48 atoms whose images lie 10.5 Å apart. There, at one mean-value k-point, away from Γ, VASP relaxed nine defect structures with PBEsol, and then, with r²SCAN, the best at each charge that the defect held. A relaxation stops, often at its first step in the second functional, once it is predicted to gain under 4 meV more in the first or 8 meV in the second, and that gain is counted. One that runs out of steps may have up to 50 meV left. The size correction (after Kumagai and Oba) uses a static permittivity of 34 to 116 by axis.", "Only the nearest neighbours are listed, so longer bonds may be left out.", "The remaining notes are on the crystal's structure and ground state.", "A measured crystal that otherwise matches it is reported with a distortion to a lower symmetry, which the calculated one lacks.", "A real form can lie above another if it is made at high pressure or temperature. DFT can also misrank two forms, as r²SCAN puts rutile above anatase, and hcp Co above bcc.", "r²SCAN puts Cu's and Ag's filled d levels too high, so such a compound's gap is typically 0.6 to 1.1 eV too narrow, and can close.", "With spin–orbit coupling a gap in r²SCAN is usually too narrow, so it needn't be nearer the real one than the gap without."], "caution": "Some of these results are doubtful; see the notes after them.", "structure": {"cell": {"a": 4.027, "c": 19.014}, "sites": [["Ag", "3a", 0, 0, 0], ["Bi", "3b", 0, 0, 0.5], ["S", "6c", 0, 0, 0.2524]], "relaxed_in": "r²SCAN", "starting_structure": "a measured one from the Crystallography Open Database"}, "values": {"host_band_gap_eV": 1.11, "stable_charges": [2, 1, 0], "further_charges_may_be_stable": true, "transition_levels": [{"charges": "+2/+1", "above_valence_band_eV": 1.1, "below_conduction_band_eV": 0.0, "kind": "shallow donor"}, {"charges": "+1/0", "above_valence_band_eV": 1.11, "below_conduction_band_eV": 0.0, "kind": "shallow donor"}], "formation_energy_with_fermi_level_at_valence_band_top_eV": {"+2": -0.73, "+1": 0.37, "0": 1.47}, "formation_energy_with_fermi_level_in_mid_gap_eV": 0.37, "growth_for_these_energies": {"favours_the_defect": "most", "chemical_potentials_from_elements_at_0_K_eV": {"Bi": -0.52, "Ag": 0.0}, "in_equilibrium_with": ["the phases into which the crystal would decompose, in its place", "elemental Ag", "solid Ag₂S from the Materials Project", "solid AgBi₃S₅ from the Materials Project"]}, "opposite_growth": {"chemical_potentials_from_elements_at_0_K_eV": {"Bi": -1.03, "Ag": -0.17}, "in_equilibrium_with": ["the phases into which the crystal would decompose, in its place", "solid Ag₂S from the Materials Project", "solid AgBi₃S₅ from the Materials Project", "solid AgS₂ (structure by analogy)"], "adds_to_formation_energy_eV": 0.34}}, "ground_state": {"method": "r²SCAN", "program": "our DFT code", "energy_above_hull_meV_per_atom": 10, "magnetic_order": "none"}, "notes_on_the_results": {"notes": ["Aligned by the mean electrostatic potential, HSE06's valence-band top lies 0.33 eV below r²SCAN's, and its conduction-band bottom level with r²SCAN's, whose gap is 0.77 eV with the supercell's settings. These values leave out spin–orbit coupling, which narrows the ground state's gap by 0.42 eV. Unless it is said below, a deep level stays put while those edges move, so its depth changes by that edge's shift.", "The level (+2/+1) is shallow: no supercell had that charge, and a hydrogen-like model with a calculated band mass of 0.27 free-electron masses binds it by under 0.01 eV. The level (+1/0) is shallow: no supercell had that charge, and a hydrogen-like model with a calculated band mass of 0.27 free-electron masses binds it by under 0.01 eV.", "At a charge of +2, it has 6 S at 2.79 to 2.82 Å, where Ag had 6 S at 2.79 Å.", "These energies put the crystal 8 meV per atom above its competing phases of other formulas, which is within the functional's error, so it is taken as level with them, which narrows the chemical potentials' range or fixes them.", "No run was made at a charge of +1 and 0, so a deeper state there isn't ruled out. No run was made at a negative charge, since the search stops where PBEsol shows no level of the defect's own for more electrons, so such a state isn't ruled out.", "With the Fermi level less than 0.37 eV above the valence-band top its energy is below zero, so it would form until it had pushed the Fermi level back.", "The remaining notes are on the crystal's structure and ground state.", "The crystal's relaxation began in space group P-3m1 with 12 atoms in the primitive cell, and ended within 0.03 Å of the higher symmetry of space group R-3m.", "The crystal lies 10 meV per atom above another structure of this formula, one from our own calculations in space group P3_121."], "on_the_method": {"known_error": "This sort of defect wasn't checked systematically, but donors' levels deeper than 0.1 eV were 0.4 eV from measured ones on average, and anion vacancies' 0.6 eV; formation energies were 0.5 eV off for Schottky and Frenkel pairs, nearly all in halides, and a like calculation of neutral oxygen vacancies was 0.8 eV off."}}, "run_times": {"this_property": ["Our DFT code, r²SCAN single point (4 atoms, 108 k-points): 5 s on 4 vCPUs (AMD EPYC).", "Our DFT code, HSE06 single point with band energies (4 atoms, 196 k-points, bands at 6 k-points): 70 s on 16 vCPUs (AMD EPYC).", "Our DFT code, HSE06 single point (4 atoms, 196 k-points): 15 s on 16 vCPUs (AMD EPYC).", "Our DFT code, r²SCAN single point with band energies (4 atoms, 196 k-points, bands at 4 k-points): 6 s on 4 vCPUs (AMD EPYC).", "Our DFT code, r²SCAN DFPT Γ-point phonons, permittivity and Born charges with their ground state (4 atoms, 196 k-points, 784-point k-mesh for the density and further k-points of its own for the field's response): 71 s on 4 vCPUs (AMD EPYC).", "Our DFT code, r²SCAN DFPT Γ-point phonons with their ground state (4 atoms, 864 k-points): 16 s on 16 vCPUs (AMD EPYC).", "pydefect, finite-size charge corrections, 10 runs: 2 to 3 s each on 4 vCPUs, summing to 21 s.", "Its runs, timed or not, include those on the perfect crystal, and any on an element, but not those behind its hull of competing phases."]}}